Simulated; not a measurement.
{"material": "amorphous As₃₂Sb₁₅Te₂₉.₇S₂₃.₃", "family": "chalcogenide glasses", "design": {"Ge": 0, "As": 32, "Sb": 15, "Si": 0, "Ga": 0, "chalcogens": {"Te": 56, "S": 44}}, "nominal_atomic_percent": {"As": 32, "Sb": 15, "Te": 29.68, "S": 23.32}, "method": "One small cell of this glass, which a learned potential quenched from the melt. r²SCAN-D3 in the DFT code relaxed the atoms without spin, in a cell whose volume the potential had set, and HSE06 was run on the result. A gap lies between a cell's highest filled and lowest empty levels at Γ. The gap without tail states leaves about four orbitals per hundred atoms out of each band. The formation energy is from the elements' crystals, with no correction. The quench is many orders of magnitude faster than any real melt's, and the glass has no hydrogen or pores, so a deposited film may be denser or lighter. This composition may crystallise or unmix when it is really melted. In tests r²SCAN-D3 lowered the potential's resting cells by 20 to 75 meV/atom, so the potential's structures are approximate. No glass with Sb and without Ge was compared with measurements. In such selenides this potential has given Sb four Se at 2.72 Å, where measured Ge–Ga–Sb–Se glasses have three at 2.58 Å, so this network may be its artefact.", "check_against_measurements": "None of these values has been checked against measurements.", "atoms_in_the_cell": {"As": 26, "S": 19, "Sb": 12, "Te": 24}, "shows_crystalline_order": false, "formation_energy_ev_per_atom": -0.006, "r2scan_gap_ev": 0.262, "r2scan_gap_without_tail_states_ev": 1.34, "hse06_gap_ev": 0.419, "hse06_gap_without_tail_states_ev": 1.71, "relaxation": {"converged": true, "steps": 21, "energy_change_ev": -1.6, "largest_force_left_ev_per_angstrom": 0.047}, "structure_from_the_learned_potential": {"cubic_cell_side_angstrom": 13.519, "positions_angstrom": {"As": [[6.42, 6.094, 10.253], [7.421, 9.115, 11.994], [12.047, 5.148, 8.973], [1.008, 1.546, 5.016], [0.004, 8.33, 5.999], [7.349, 2.588, 11.263], [5.83, 3.74, 9.615], [6.741, 0.209, 10.814], [10.836, 11.313, 5.075], [9.386, 9.665, 2.299], [9.655, 10.313, 8.793], [13.506, 8.453, 12.53], [7.813, 12.424, 0.368], [13.411, 9.891, 1.055], [2.916, 6.752, 11.356], [4.616, 0.192, 5.585], [9.367, 1.729, 1.862], [11.152, 7.985, 6.794], [9.869, 13.348, 6.048], [8.218, 13.17, 2.699], [4.796, 0.705, 9.35], [10.362, 11.885, 2.689], [9.043, 9.598, 4.812], [2.639, 7.74, 1.742], [3.311, 11.355, 2.744], [5.723, 0.03, 13.115]], "S": [[3.184, 3.6, 11.244], [12.893, 12.305, 11.126], [12.91, 2.284, 6.409], [1.117, 7.186, 3.326], [6.794, 6.693, 5.416], [1.276, 1.336, 9.458], [6.728, 1.046, 5.535], [11.385, 1.427, 2.837], [11.53, 4.866, 1.436], [8.003, 6.655, 1.812], [10.995, 1.381, 9.285], [13.38, 4.562, 10.724], [8.331, 8.497, 8.564], [10.67, 5.896, 6.384], [0.993, 6.501, 6.823], [8.495, 3.722, 4.164], [3.738, 8.408, 5.42], [5.808, 10.125, 10.784], [4.255, 6.323, 2.34]], "Sb": [[11.971, 12.059, 13.432], [5.613, 8.198, 3.836], [8.898, 6.2, 4.188], [3.01, 1.152, 11.318], [6.357, 3.501, 5.425], [6.082, 9.541, 8.354], [11.756, 3.754, 3.628], [2.703, 6.195, 4.99], [9.213, 4.921, 0.585], [12.645, 1.247, 11.093], [12.142, 0.17, 7.497], [1.755, 3.845, 9.252]], "Te": [[7.795, 3.664, 7.872], [9.912, 1.014, 12.892], [11.683, 8.396, 2.432], [9.456, 10.767, 11.415], [2.25, 9.288, 11.513], [6.1, 2.58, 0.048], [0.987, 11.305, 3.966], [4.601, 7.046, 8.613], [1.258, 6.239, 13.505], [6.449, 10.159, 0.741], [9.742, 4.913, 10.218], [3.218, 2.389, 6.295], [5.249, 6.469, 12.58], [2.005, 11.872, 6.662], [4.227, 0.285, 2.975], [1.042, 3.487, 3.251], [6.755, 10.822, 5.003], [10.23, 6.781, 12.204], [2.386, 11.91, 0.283], [0.328, 10.002, 8.03], [0.468, 0.258, 1.046], [3.661, 11.835, 9.089], [8.23, 12.399, 7.922], [12.025, 7.828, 9.347]]}}, "structure_relaxed_by_dft": {"cubic_cell_side_angstrom": 13.519, "positions_angstrom": {"As": [[6.46, 6.146, 10.246], [7.449, 9.185, 11.719], [11.971, 5.184, 9.006], [1.213, 1.336, 4.979], [0.027, 8.308, 5.992], [7.057, 2.708, 11.325], [5.657, 3.893, 9.575], [6.762, 0.271, 10.757], [10.857, 11.451, 4.975], [9.208, 9.578, 2.618], [9.738, 10.347, 8.848], [0.224, 8.622, 12.573], [7.829, 12.278, 0.305], [13.304, 9.993, 1.12], [3.069, 6.807, 11.402], [4.744, 0.185, 5.536], [9.304, 1.658, 1.773], [11.217, 8.019, 6.894], [9.984, 13.451, 6.13], [8.082, 13.08, 2.647], [4.841, 0.703, 9.235], [10.2, 11.821, 2.62], [9.118, 9.702, 5.168], [2.645, 7.532, 1.922], [3.202, 11.379, 2.573], [5.711, 13.323, 13.01]], "S": [[3.034, 3.643, 11.504], [12.835, 12.533, 11.18], [12.991, 2.146, 6.228], [1.044, 6.865, 3.365], [6.963, 6.75, 5.377], [1.198, 1.504, 9.486], [6.762, 1.13, 5.47], [11.214, 1.318, 2.932], [11.574, 4.682, 1.376], [7.899, 6.308, 1.88], [11.166, 1.656, 9.237], [13.392, 4.758, 10.799], [8.237, 8.679, 8.58], [10.704, 5.931, 6.481], [1.05, 6.488, 6.801], [8.738, 3.697, 4.54], [3.821, 8.318, 5.166], [5.859, 10.428, 10.663], [4.164, 5.973, 2.41]], "Sb": [[11.854, 12.188, 13.483], [5.712, 8.003, 3.633], [9.065, 6.144, 4.229], [3.069, 1.112, 11.17], [6.403, 3.609, 5.394], [6.013, 9.758, 8.262], [11.801, 3.67, 3.611], [2.738, 6.051, 4.982], [9.219, 4.762, 0.565], [12.685, 1.484, 11.197], [12.243, 0.185, 7.585], [1.758, 4.014, 9.474]], "Te": [[7.677, 3.966, 7.905], [9.937, 0.919, 12.836], [11.434, 8.319, 1.847], [9.468, 10.924, 11.443], [2.61, 9.417, 11.813], [5.608, 2.396, 13.509], [0.973, 11.035, 3.828], [4.686, 7.22, 8.628], [1.32, 6.31, 13.451], [6.46, 10.003, 0.5], [9.897, 4.503, 10.525], [3.268, 2.216, 6.426], [5.322, 6.433, 12.661], [2.317, 11.549, 6.436], [3.935, 0.368, 3.009], [1.086, 3.357, 3.291], [6.761, 10.763, 4.645], [10.037, 6.718, 12.214], [2.288, 12.275, 0.235], [0.456, 10.064, 7.885], [0.253, 0.409, 1.16], [3.407, 12.007, 9.292], [8.411, 12.466, 7.946], [11.919, 7.758, 9.457]]}}, "run_times": ["a learned potential's quench at 0.5 K/ps in LAMMPS, 4 melts to a run, 4 runs (399 to 401 atoms): 4,748 to 5,291 s each on 4 vCPUs (AMD EPYC).", "a learned potential's quench of 6 small cells in LAMMPS (81 atoms): 152 s on 4 vCPUs (AMD EPYC).", "r²SCAN-D3 relaxation, 6 runs (81 atoms): 168 to 270 s each on 16 vCPUs (AMD EPYC, Intel Xeon).", "r²SCAN-D3 single point, 6 runs (81 atoms): 8 to 21 s each on 16 vCPUs (AMD EPYC, Intel Xeon).", "HSE06 single point, 6 runs (81 atoms): 24 to 40 s each on 16 vCPUs (AMD EPYC)."]}